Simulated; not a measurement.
{"formula": "TiAgAl6", "space_group": "P-6m2", "property": "relaxed structure and formation energy", "method": {"name": "r²SCAN", "program": "dft", "known_error": "On alloys and other crystals with few anions or none in our tests, it missed measured formation enthalpies by 0.05 eV per atom and volumes by 1.5% on average. Its competing phases and elements may have used any of our builds. Put on one zero, their energies agreed within 0.13 meV per atom in nine of ten, but about one magnetic run in fifty ended in another state."}, "notes": ["A learned potential took the relaxation's first steps, and DFT finished it. No distortion of lower symmetry was looked for, except any that an order of spins or orbitals brings, so the crystal may be unstable against one.", "The hull is built from a list of measured and predicted phases of these elements, in the same method. Most of those were relaxed by a learned potential and then loosely by DFT, which in a few left the potential's cell as it was.", "In our tests the cohesive energies of 22 transition metals missed by 0.4 eV per atom on average, and a compound carries its elements' errors in proportion.", "The states at the Fermi level are averaged over about 0.1 eV.", "A label such as Al1 counts that element's sites, in the structure's order.", "The formation energy is relative to ω-Ti (lower in r²SCAN than its usual form), fcc Ag and fcc Al.", "Our list of phases has no other structure of this formula, so none was compared."], "values": {"formation_energy_eV_per_atom": -0.117, "energy_above_hull_meV_per_atom": 114, "cohesive_energy_eV_per_atom": 3.76, "band_gap_eV": 0.0, "states_at_fermi_level_per_eV_per_atom": 0.38, "unenhanced_sommerfeld_coefficient_mJ_per_K2_per_mol_of_atoms": 0.91, "density_g_per_cm3": 4.06, "volume_Å3_per_atom": 16.26, "magnetic_order": "none", "dimensions_of_bonding": 3, "is_polar": false, "nearest_neighbours_Å": {"Al–Al": 2.71, "Ag–Al": 2.77, "Ti–Al": 2.77}, "neighbours": {"Ti": "12 Al (6 at 2.77 and 6 at 2.90 Å) [anticuboctahedron]", "Ag": "12 Al (6 at 2.77 and 6 at 2.93 Å) [anticuboctahedron]", "Al1": "8 Al (2 at 2.76, 2 at 2.78 and 4 at 2.93 Å), 2 Ti at 2.77 Å and 2 Ag at 2.93 Å [anticuboctahedron]", "Al2": "8 Al (2 at 2.71, 2 at 2.83 and 4 at 2.93 Å), 2 Ag at 2.77 Å and 2 Ti at 2.90 Å [anticuboctahedron]"}, "lowest_mixture_of_other_formulas": [{"formula": "TiAl3", "space_group": "I4/mmm", "share_of_atoms": 0.5, "formation_energy_eV_per_atom": -0.44}, {"formula": "AgAl", "space_group": "Pmmn", "share_of_atoms": 0.25, "formation_energy_eV_per_atom": -0.043, "structure_is_from": "Alexandria"}, {"formula": "Al", "share_of_atoms": 0.25}], "energy_above_that_mixture_meV_per_atom": 114}, "structure": {"cell": {"a": 5.54, "c": 4.894}, "sites": [["Ti", "1a", 0, 0, 0], ["Ag", "1d", "1/3", "2/3", 0.5], ["Al", "3j", 0.5007, 0.4993, 0], ["Al", "3k", 0.837, 0.163, 0.5]], "relaxed_in": "r²SCAN", "before_relaxation": {"source": "a calculated one from the Open Quantum Materials Database", "space_group": "P-6m2", "cell": {"a": 5.566, "c": 4.933}, "sites": [["Ti", "1a", 0, 0, 0], ["Ag", "1d", "1/3", "2/3", 0.5], ["Al", "3j", 0.5005, 0.4995, 0], ["Al", "3k", 0.837, 0.163, 0.5]]}}, "notes_on_the_results": {"notes": ["No lower state came from starting with parallel or opposed spins. The first, coarse run had moments, which died in the relaxation."]}, "run_times": {"relaxation_and_ground_state": ["The learned potential PET-MAD, first guess at the structure, which DFT may not use (8 atoms): 15 s on 4 vCPUs (AMD EPYC).", "r²SCAN single point, 9 runs: from 5 s (8 atoms, 80 k-points, spin-polarised) to 17 s (16 atoms, 196 k-points, spin-polarised, light settings) on 4 vCPUs, summing to 80 s.", "r²SCAN single point, 2 runs (16 atoms, spin-polarised, light settings): 11 s (168 k-points) and 13 s (192 k-points) on 16 vCPUs (AMD EPYC).", "r²SCAN relaxation, 3 runs (8 atoms): from 7 s (810 k-points, 4 steps) to 14 s (392 k-points, spin-polarised, 6 steps) on 16 vCPUs (AMD EPYC), summing to 31 s.", "r²SCAN single point with band energies (8 atoms, 392 k-points, bands at 152 k-points): 12 s on 4 vCPUs (AMD EPYC).", "Together these used 22 vCPU-minutes."]}}